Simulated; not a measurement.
{"formula": "MnPO4", "space_group": "Pnma", "property": "surface energy and band edges", "of": {"face": "(0 1 0)", "termination": "O, with MnPO2 at 1.20 Å beneath it as cut"}, "method": {"name": "r²SCAN+U (U = 1.7 eV on Mn) on a slab, with HSE06 for the band edges that are marked so", "program": "dft", "known_error": "Magnets with a gap are untested, and on ten faces of other crystals ionisation energies were on average 0.8 eV too low in r²SCAN and 0.4 eV off in HSE06, and up to 1.7 and 1.1 too low. No slab in those tests had a U."}, "notes": ["The slab was started in the crystal's magnetic order, and no other was tried at the face.", "The band edges are the crystal's own, and leave out the face's states in the gap.", "The moments are sizes, for each element's outermost atoms, however deep those lie. Each is within a sphere whose radius is about 0.4 of its atom's shortest bond, so a change in that bond at the face changes the value by that alone.", "The cut breaks 8.6 Mn–O (1.99 Å) bonds per nm², for the two new faces together.", "In the slab's middle, the orbitals that have a U started from the crystal's own filling. Near its faces they went on from a thinner slab's, which had started from that too. The free atoms were slightly shaken. The outer ions' other fillings weren't searched, and one may lie lower.", "The slab is bare and stoichiometric. A learned potential (PET-OMat) chose its cut and starting positions, from which r²SCAN+U relaxed it, with its middle held. A reconstruction may have been missed.", "The remaining notes are on the crystal's structure and ground state.", "In our tests on oxides, the gap in r²SCAN with a U missed measured ones by 0.5 eV on average, and was about as often too wide as too narrow.", "r²SCAN+U can choose the wrong magnetic order, or give one to a crystal that really has none."], "caution": "Some of these results are doubtful; see the notes after them.", "values": {"surface_energy_J_per_m2": 0.38, "ionisation_energy_eV": 8.18, "electron_affinity_eV": 6.69, "ionisation_energy_hse06_eV": 9.09, "electron_affinity_hse06_eV": 6.12, "gap_at_face_eV": 1.31, "filled_surface_states_above_valence_top_eV": 0.18, "tensile_surface_stress_averaged_over_directions_N_per_m": 0.2, "outer_atoms_move_out_from_slab_middle_A": {"O": -0.17}, "moment_within_spheres_of_topmost_atoms_μB": {"Mn": 3.29}, "their_moment_within_spheres_in_the_crystal_μB": {"Mn": 3.3}}, "structure": {"cell": {"a": 9.681, "b": 5.941, "c": 4.812}, "sites": [["Mn", "4c", 0.2133, 0.25, 0.0839], ["P", "4c", 0.4023, 0.25, 0.6013], ["O", "4c", 0.0583, 0.25, 0.8505], ["O", "4c", 0.3773, 0.25, 0.2874], ["O", "8d", 0.1673, 0.5476, 0.2478]], "relaxed_in": "r²SCAN+U (U = 1.7 eV on Mn)", "starting_structure": "a calculated one from the Open Quantum Materials Database", "slab": {"atoms": 72, "thickness_A": 17.8, "surface_cell": {"a": 4.81, "b": 9.68, "gamma": 90.0}}}, "ground_state": {"method": "r²SCAN+U", "program": "dft", "energy_above_hull_meV_per_atom": 16, "magnetic_order": "antiferromagnetic"}, "notes_on_the_results": {"notes": ["In HSE06 the crystal and the slab may have their open shells in different states, so its band edges are less sure.", "The remaining notes are on the crystal's structure and ground state.", "The crystal lies 16 meV per atom above another structure of this formula, one built by analogy with a form of MnAsO₄, in space group P2_1/c."]}, "run_times": {"this_property": ["The learned potential PET-OMat, first guess at the structure, which DFT may not use (24 atoms): 8 s on 4 vCPUs (Intel Xeon).", "The learned potential PET-OMat, screening and relaxations of candidate slabs, 4 runs: from 2.9 min (at most 96 atoms, 1 face) to 6.9 min (at most 96 atoms, 12 faces) on 16 vCPUs, summing to 18 min.", "r²SCAN+U relaxation in a fixed cell, 11 runs (spin-polarised): from 34 s (24 atoms, 48 k-points, 6 steps) to 8.4 min (120 atoms, 12 k-points, cell with vacuum, 8 steps) on 16 vCPUs (AMD EPYC), summing to 27 min.", "r²SCAN+U single point, 12 runs (spin-polarised): from 14 s (24 atoms, 75 k-points) to 4.5 min (120 atoms, 15 k-points, cell with vacuum) on 16 vCPUs (AMD EPYC), summing to 19 min.", "r²SCAN+U single point, 2 runs (24 atoms, spin-polarised): 38 s (50 k-points) and 45 s (48 k-points) on 4 vCPUs (AMD EPYC).", "r²SCAN+U single point with band energies, 3 runs (bands at 22 k-points, spin-polarised, cell with vacuum): from 2.8 min (72 atoms, 15 k-points) to 8.6 min (120 atoms, 15 k-points) on 16 vCPUs (AMD EPYC), summing to 17 min.", "r²SCAN+U single point with band energies (24 atoms, 32 k-points, bands at 1 k-point, spin-polarised): 26 s on 4 vCPUs (AMD EPYC).", "HSE06 single point (24 atoms, 32 k-points, spin-polarised): 46 s on 16 vCPUs (AMD EPYC).", "HSE06 single point (48 atoms, 6 k-points, spin-polarised, cell with vacuum): 45 min on 16 vCPUs (AMD EPYC).", "HSE06 single point (72 atoms, 8 k-points, spin-polarised, cell with vacuum): 94 min on 32 vCPUs (AMD EPYC).", "HSE06 single point, unfinished (72 atoms, 6 k-points, spin-polarised, cell with vacuum): 6.7 h on 16 vCPUs (AMD EPYC).", "Together these used 191 vCPU-hours.", "These runs were for 3 cuts of its faces together."]}}